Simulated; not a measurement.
{"guest": "Br", "face": "ZrSi₂(021)", "about": "Br in place of Zr, from the face inwards. That bears on whether it gathers at the face of a growing film of ZrSi2, or is buried in it. The face was cut from the crystal with a = 3.70, b = 14.79, c = 3.67 Å, with Si outermost.", "method": "Plane-wave PAW DFT in VASP 6.6.1, with its usual datasets at 450 eV. rev-vdW-DF2 made the structures, from the proposals of the learned potential PET-MAD. RPBE, BEEF-vdW and r²SCAN+rVV10 are single points on those, with all lengths scaled to each one's own lattice. The face is an ideal one, in a small cell with no other defect, and energies are electronic unless they say otherwise. The slab is Zr16Si32, 12.2 Å thick with its lowest 16 atoms held, in a cell of 0.61 nm² by 25.7 Å. Its k-mesh is 3×3 for structures and 4×5 shifted for energies, which are extrapolated from a Gaussian smearing of 0.2 eV, and have a dipole correction. The slab's runs have no spin, and each state was tested for a magnet from one start in rev-vdW-DF2. Against rev-vdW-DF2's, lengths are +0.7% in RPBE, +0.0% in BEEF-vdW, -0.2% in r²SCAN+rVV10. The guest is counted from HBr less ½ H2, in the gas, and the atom that it replaces from solid Zr, which needn't be in equilibrium with this compound.", "search": "One Zr atom was replaced in each of 3 of its planes. At each site, PET-MAD relaxed 32 starts up to 1.5 Å off the site, and DFT the lowest one or two that stayed within 2.4 Å of it and left the other atoms on theirs. Any structure in which whole planes of the film had slid was set aside, even if lower, since these values are for the unfaulted film. The guest may be lower between the atoms, on top of the face, or where a neighbour has filled the site, none of which is sought here, and nor is any barrier.", "known_errors": ["Our check against measurements, mostly quoted ones, had only lone atoms in pure metals, with no halogen and only two on a lattice site. It added the interstitials' zero-point energies. For the deepest H's energy against the enthalpy of solution in the bulk, in 14 cases (H), rev-vdW-DF2 was off by a mean 0.11 eV (24% of their mean size), and by 21% in the changes between them, which met our mark. The first figure is 42% in RPBE, 52% in BEEF-vdW and 23% in r²SCAN+rVV10. For the face's state against the deepest, beside the enthalpy of segregation, in 15 cases (C, S, Si and H), rev-vdW-DF2 was off by a mean 0.29 eV (23% of their mean size), and by 56% in the changes between them, which missed our mark. The first figure is 25% in RPBE, 25% in BEEF-vdW and 30% in r²SCAN+rVV10. Those on a lattice site were off by 0.70 eV (50%) and 0.75 eV (79%), against measurements that we had marked beforehand as weak.", "In random samples, the differences between a case's states and tops moved by a mean 0.01 eV (1% of their mean size) and at most 0.10 eV, in 174 cases, with two more k-points each way in rev-vdW-DF2. Lone atoms' formation energies then moved by a mean 0.01 eV (1% of their mean size) and at most 0.14 eV, in 171 cases. The Bader charges' grid wasn't tested.", "Our DFT code, a second code with its own datasets, differed on the energies between states and tops by a mean 0.02 eV (1% of their mean size) and at most 0.14 eV, in 122 cases, and in r²SCAN+rVV10 by a mean 0.02 eV (1% of their mean size) and at most 0.15 eV, in 122 cases. It didn't repeat the formation energies.", "On lattice sites, a larger slab moved those differences in rev-vdW-DF2 by a mean 0.11 eV (13% of their mean size) and at most 0.53 eV, in 18 cases, and the formation energies by a mean 0.09 eV (5% of their mean size) and at most 0.59 eV, in 20 cases.", "Between the atoms, a larger slab moved those differences in rev-vdW-DF2 by a mean 0.08 eV (4% of their mean size) and at most 0.37 eV, in 9 cases, and the formation energies by a mean 0.05 eV (4% of their mean size) and at most 0.20 eV, in 9 cases.", "With three times the starts, on the same potential, 1 of 119 states and 1 of 15 tops were new or over 0.05 eV lower."], "sites": [{"site_under_the_outermost_atoms_Å": 1.1, "outcome": "No minimum was found with the guest on that site. DFT's starts ended 3 with the guest over 2.4 Å from the site."}, {"site_under_the_outermost_atoms_Å": 4.3, "the_guest_lies": "beside or over the vacancy, rather than in it", "formation_energy_eV": {"rev-vdW-DF2": 5.97, "RPBE": 6.54, "BEEF-vdW": 6.4, "r²SCAN+rVV10": 6.64, "range": "0.67 eV, 10% of their mean size", "signs": "agree"}, "energy_over_that_at_4.6_Å_eV": {"rev-vdW-DF2": 0.77, "RPBE": 0.74, "BEEF-vdW": 0.75, "r²SCAN+rVV10": 0.87, "range": "0.13 eV, 17% of their mean size", "signs": "agree"}, "in_rev-vdW-DF2": {"move_off_the_site_Å": 1.01, "height_over_the_clean_face's_outermost_atoms_Å": -4.61, "nearest_neighbours_Å": {"Si": [2.55, 2.56, 2.57, 2.63, 3.05, 3.07]}, "bader_charge_e": -0.63, "largest_move_of_a_film_atom_Å": 0.64, "it_and_its_neighbours_Å": "Br 0.00 0.00 -4.61; Si -0.70 -2.35 -5.31; Si -1.61 1.87 -5.30; Si -0.15 0.00 -7.17; Si -2.18 -0.46 -3.21; Si 1.14 -1.56 -2.25; Si 0.36 1.95 -2.27"}}, {"site_under_the_outermost_atoms_Å": 4.6, "the_guest_lies": "beside or over the vacancy, rather than in it", "formation_energy_eV": {"rev-vdW-DF2": 5.19, "RPBE": 5.79, "BEEF-vdW": 5.65, "r²SCAN+rVV10": 5.77, "range": "0.60 eV, 11% of their mean size", "signs": "agree"}, "in_rev-vdW-DF2": {"move_off_the_site_Å": 1.11, "height_over_the_clean_face's_outermost_atoms_Å": -3.59, "nearest_neighbours_Å": {"Si": [2.55, 2.57, 2.78, 2.8, 2.96, 2.97]}, "bader_charge_e": -0.57, "largest_move_of_a_film_atom_Å": 1.24, "it_and_its_neighbours_Å": "Br 0.00 0.00 -3.59; Si 1.06 2.32 -3.57; Si 1.94 -1.69 -3.61; Si -2.42 1.33 -3.30; Si -1.59 -2.28 -3.31; Si 0.57 0.11 -0.68; Si 2.29 0.49 -5.43"}}], "doubts": ["Some of these results are doubtful; see the notes after them."], "notes_on_the_results": {"doubts": ["The state at 4.3 Å isn't the lowest that was found. A structure with one of the film's atoms moved by over 1.5 Å lies 0.05 eV lower, in rev-vdW-DF2 on the structures' mesh, and such structures weren't sought for themselves.", "The state at 4.6 Å has one of the film's atoms 1.2 Å off its site, so its energy includes that rearrangement."]}, "run_times": ["rev-vdW-DF2 single points on a crystal at several volumes in VASP, 2 runs (2 to 6 atoms): 289 to 877 s each on 16 vCPUs (AMD EPYC, Intel Xeon).", "RPBE single points on a crystal at several volumes in VASP, 2 runs (2 to 6 atoms): 52 to 248 s each on 16 vCPUs (Intel Xeon).", "BEEF-vdW single points on a crystal at several volumes in VASP, 2 runs (2 to 6 atoms): 356 to 932 s each on 16 vCPUs (Intel Xeon).", "r²SCAN+rVV10 single points on a crystal at several volumes in VASP, 2 runs (2 to 6 atoms): 272 to 2,069 s each on 16 vCPUs (AMD EPYC).", "a search with the learned potential PET-MAD, 4 runs (48 atoms): 36 to 63 s each on 16 vCPUs (AMD EPYC, Intel Xeon).", "rev-vdW-DF2 relaxation of a slab in VASP, with the learned potential PET-MAD choosing the steps, 9 runs (48 atoms): 365 to 1,880 s each on 16 vCPUs (AMD EPYC, Intel Xeon).", "rev-vdW-DF2 single point on a slab in VASP, with Bader's charges by critic2, 3 runs (48 atoms): 247 to 431 s each on 16 vCPUs (AMD EPYC, Intel Xeon).", "RPBE, BEEF-vdW and r²SCAN+rVV10 single points on a slab in VASP, 3 runs (48 atoms): 1,363 to 1,778 s each on 16 vCPUs (AMD EPYC).", "rev-vdW-DF2 test for spin in VASP, 3 runs (48 atoms): 478 to 1,021 s each on 16 vCPUs (AMD EPYC, Intel Xeon).", "rev-vdW-DF2 relaxation of a molecule, and its single points in four functionals, in VASP, 2 runs (2 atoms): 132 to 145 s each on 16 vCPUs (AMD EPYC)."]}